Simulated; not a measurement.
{"formula": "Na7O2I2Cl", "space_group": "I4/mmm", "property": "orbital make-up of the electronic states", "method": {"name": "r²SCAN, with Löwdin's projections of the states", "program": "our DFT code", "known_error": "In our tests on 61 crystals, our DFT code and VASP agreed within 0.05 eV on a centre and 1 point on a share nine times in ten, but another choice of orbitals often changes a share by 10 to 60% of itself, and typically moves a centre by 0.1 eV, or by 0.3 for an early metal's d and 0.7 for a metal's p."}, "notes": ["Our DFT code projects the states on free atoms' orbitals, made orthogonal by Löwdin's method, and our own script averages over energy, so counts and shares are approximate.", "A shell's centre is the mean energy of the middle 80% of its filled states, over all its element's atoms, and its marks are the means around their 10% and 90% points. Its count includes its share of the bonds, so a formally empty shell has one too.", "What a shell has below the lowest energy that is counted, as in the 2s bands of N, O and F, is left out, so its count can be short.", "Energies are from the valence-band top, and states are counted down to −12 eV. A shell may have gaps between its marks, so its centre is a mean and needn't be a level. Weight in a distant band can pull a mark far out, and the centre too.", "The shares of the highest filled and the lowest empty state are means over any states that are degenerate with them. Those within 0.3 eV can differ, since a flatter band nearby can outweigh that state.", "These states are calculated without spin–orbit coupling, which would split I 5p.", "The remaining notes are on the crystal's structure and ground state.", "The gap in r²SCAN is typically 20 to 30% too narrow, by our tests."], "caution": "Some of these results are doubtful; see the notes after them.", "structure": {"cell": {"a": 4.567, "c": 24.92}, "sites": [["Na", "2a", 0, 0, 0], ["Na", "4e", 0, 0, 0.1804], ["Na", "8g", 0, 0.5, 0.0879], ["O", "4e", 0, 0, 0.0894], ["I", "4e", 0, 0, 0.3132], ["Cl", "2b", 0, 0, 0.5]], "relaxed_in": "r²SCAN", "starting_structure": "a calculated one from the Alexandria database"}, "values": {"filled_shells": {"O 2p": {"electrons_per_atom": 5.4, "centre_eV": -0.23, "lower_mark_eV": -0.5, "upper_mark_eV": -0.1}, "I 5p": {"electrons_per_atom": 5.7, "centre_eV": -2.4, "lower_mark_eV": -3.2, "upper_mark_eV": -1.7}, "Cl 3p": {"electrons_per_atom": 5.7, "centre_eV": -3.46, "lower_mark_eV": -3.7, "upper_mark_eV": -3.1}}, "shares_within_0.3_eV_of_the_valence_band_top_percent": {"O 2p": 90, "I 5p": 3, "Cl 3p": 1, "the rest": 6}, "shares_within_0.3_eV_of_the_conduction_band_bottom_percent": {"O 2p": 3, "I 5p": 2, "Cl 3p": 1, "the rest": 94}, "shares_of_the_highest_filled_state_percent": {"O 2p": 92, "I 5p": 3, "Cl 3p": 1, "the rest": 4}, "shares_of_the_lowest_empty_state_percent": {"O 2p": 1, "I 5p": 1, "the rest": 98}}, "ground_state": {"method": "r²SCAN", "program": "our DFT code", "energy_above_hull_meV_per_atom": 6, "magnetic_order": "none"}, "notes_on_the_results": {"notes": ["The rest of the states lies in shells that aren't named, such as most elements' outer s, or in no orbital, as between the atoms. At the conduction-band bottom it is so large that the named shells are a poor description. Most metals' empty p shells aren't projected on, so their neighbours' counts and shares take in part of that weight."]}, "run_times": {"this_property": ["Our DFT code, r²SCAN single point with density of states (12 atoms, 6×6×6 k-mesh, 13×13×13 k-mesh for the density of states): 27 s on 16 vCPUs (Intel Xeon)."]}}